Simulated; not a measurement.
{"formula": "TaMn2Pt3", "space_group": "P4/mmm", "property": "plasma frequency and Fermi velocity", "method": {"name": "r²SCAN", "program": "The DFT code and BoltzTraP2 26.3.1", "known_error": "In our tests on 28 metals, its plasma frequencies missed the measured ones by 13% in the median and were mostly too high, most of all in the magnets Fe and FeSn, at 1.7 and 2.6 times the measured."}, "notes": ["BoltzTraP2 interpolated the bands from 702 irreducible k-points. The sums over the Fermi surface are at 300 K, without spin–orbit coupling. The plasma frequency is Drude's, unscreened. All electrons are taken to have one mean free path λ, which isn't calculated. Correlations that make electrons heavier are left out.", "These are the figures of the magnetic order that is given, and can change much with that order.", "The remaining notes are on the crystal's structure and ground state.", "r²SCAN can give a metal moments that are too large, or that the real one lacks, and can choose the wrong order.", "r²SCAN's large moments on Mn made several metals' volumes over 5% too large in our tests."], "structure": {"cell": {"a": 2.826, "c": 11.428}, "sites": [["Ta", "1a", 0, 0, 0], ["Mn", "2g", 0, 0, 0.3394], ["Pt", "1d", 0.5, 0.5, 0.5], ["Pt", "2h", 0.5, 0.5, 0.1733]], "relaxed_in": "r²SCAN", "starting_structure": "a calculated one from the Alexandria database"}, "values": {"plasma_frequency_eV": 3.5, "rms_fermi_velocity_1e5_m_per_s": 5.71, "resistivity_times_mean_free_path_1e-16_ohm_m2": 25.3, "lowest_plasma_frequency_eV": 2.44, "highest_plasma_frequency_eV": 3.92, "resistivity_times_mean_free_path_along_best_axis_1e-16_ohm_m2": 21.0, "resistivity_times_mean_free_path_along_worst_axis_1e-16_ohm_m2": 42.4}, "ground_state": {"method": "r²SCAN", "program": "dft", "energy_above_hull_meV_per_atom": 6, "magnetic_order": "antiferromagnetic"}, "notes_on_the_results": {"notes": ["The plasma frequency is 3.92 eV in the ab plane and 2.44 along c, with a root mean square of 3.50. On their own k-mesh, these sums have 0.22 states per eV and atom at the Fermi level.", "The resistivity times λ is 21.0 × 10⁻¹⁶ Ω m² in the ab plane and 42.4 along c, with a harmonic mean of 25.3."]}, "run_times": {"this_property": ["r²SCAN single point with band energies, 8 runs (12 atoms, 486 k-points, spin-polarised): from 12 s (bands at 50 k-points) to 88 s (bands at 351 k-points) on 16 vCPUs, summing to 5.0 min.", "BoltzTraP2, band interpolation and Boltzmann transport, 4 runs (12 atoms, 18 bands): from 8 s (50 irreducible k-points) to 15 s (702 irreducible k-points) on 4 vCPUs (AMD EPYC), summing to 42 s.", "Together these used 84 vCPU-minutes."]}}